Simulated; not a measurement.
{"formula": "PrPt2", "space_group": "Fd-3m", "property": "formation and cohesive energy", "units": {"formation energy": "eV per atom"}, "notes": ["The measured volume is a single paper's, mostly at room temperature, and other papers' can differ from it by 1 or 2%.", "These energies are for 0 K, without zero-point motion, and without spin–orbit coupling unless their method names it.", "The starting structure is a measured one from the Crystallography Open Database, with 6 atoms in the primitive cell.", "Our PAW files hold the 4f electrons of Pr in the core, as those of a trivalent ion, so its 4f moments and levels are left out unless a method treats that shell by name.", "A method without structure_from relaxed the crystal itself. Its time sums all of its runs on this crystal, with any search of magnetic orders. A method with structure_from starts from that ground state, whose runs its time leaves out, and so does one with relaxed_again_from, which then relaxes the crystal by its own method. Runs on elements and free atoms, which many crystals share, are mostly left out too. Machines differ, so like runs' times can differ severalfold. K-points are counted before symmetry."], "calculated": {"learned potentials": [{"method": "MACE-MPA-0 (a learned potential that was trained on PBE), at its own relaxed structure and not DFT's", "program": "UPET 0.3.1; MACE 0.3.16; ASE 3.30", "values": {"formation energy": -1.038}, "vCPU_hours": 0.2, "longest_run": "The learned potentials MACE-MPA-0, PET-MAD, PET-OMat and PET-OMATPES, relaxation in each (1 atom): 28 s on 4 vCPUs (AMD EPYC)", "time_is_shared_with": ["PET-OMat"]}, {"method": "PET-OMat (a learned potential that was trained on PBE), at its own relaxed structure and not DFT's", "program": "UPET 0.3.1; MACE 0.3.16; ASE 3.30", "values": {"formation energy": -1.028}, "vCPU_hours": 0.2, "longest_run": "The learned potentials MACE-MPA-0, PET-MAD, PET-OMat and PET-OMATPES, relaxation in each (1 atom): 28 s on 4 vCPUs (AMD EPYC)", "time_is_shared_with": ["MACE-MPA-0"]}], "the local density approximation": [{"method": "LDA", "program": "our DFT code", "notes": ["Its PAW files were made for PBE, and in tests two programs' LDA formation energies typically differed by 0.01 eV per atom, and by 0.02 in oxides."], "values": {"formation energy": -1.034}, "volume_above_measured_percent": -1.4, "vCPU_hours": 0.034, "longest_run": "Our DFT code, LDA relaxation (6 atoms, 7×7×7 k-mesh, 4 steps): 5 s on 4 vCPUs (AMD EPYC)"}], "GGAs": [{"method": "AM05", "program": "VASP 6.6.1", "values": {"formation energy": -1.009}, "volume_above_measured_percent": 0.0}, {"method": "BLYP", "program": "our DFT code", "values": {"formation energy": -1.065}, "volume_above_measured_percent": 11.3, "vCPU_hours": 0.041, "longest_run": "Our DFT code, BLYP relaxation (6 atoms, 7×7×7 k-mesh, 6 steps): 10 s on 4 vCPUs (AMD EPYC)"}, {"method": "PBE", "program": "VASP 6.6.1", "values": {"formation energy": -1.023}, "volume_above_measured_percent": 4.9}, {"method": "PBE", "program": "our DFT code", "values": {"formation energy": -1.012}, "volume_above_measured_percent": 5.1, "vCPU_hours": 0.052, "longest_run": "Our DFT code, PBE single point with band energies (6 atoms, 7×7×7 k-mesh, bands at 234 k-points): 9 s on 4 vCPUs (AMD EPYC)"}, {"method": "PBEsol", "program": "our DFT code", "values": {"formation energy": -1.015}, "volume_above_measured_percent": 0.7, "vCPU_hours": 0.037, "longest_run": "Our DFT code, PBEsol relaxation (6 atoms, 7×7×7 k-mesh, 5 steps): 7 s on 4 vCPUs (AMD EPYC)"}, {"method": "PBEsol", "program": "VASP 6.6.1", "values": {"formation energy": -1.029}, "volume_above_measured_percent": 0.4}, {"method": "revPBE", "program": "our DFT code", "values": {"formation energy": -1.004}, "volume_above_measured_percent": 6.7, "vCPU_hours": 0.037, "longest_run": "Our DFT code, revPBE relaxation (6 atoms, 7×7×7 k-mesh, 5 steps): 7 s on 4 vCPUs (AMD EPYC)"}, {"method": "RPBE", "program": "our DFT code", "values": {"formation energy": -1.001}, "volume_above_measured_percent": 7.3, "vCPU_hours": 0.038, "longest_run": "Our DFT code, RPBE relaxation (6 atoms, 7×7×7 k-mesh, 6 steps): 8 s on 4 vCPUs (AMD EPYC)"}], "GGAs with dispersion forces": [{"method": "BEEF-vdW", "program": "VASP 6.6.1", "values": {"formation energy": -1.014}, "volume_above_measured_percent": 6.9, "notes_on_the_results": {"notes": ["Its formation energy is from double hcp Pr (space group P6_3/mmc) and fcc Pt (space group Fm-3m, ferromagnetic in BEEF-vdW, unlike the real metal)."]}}, {"method": "optB86b-vdW", "program": "VASP 6.6.1", "values": {"formation energy": -1.048}, "volume_above_measured_percent": 2.7}, {"method": "optB88-vdW", "program": "VASP 6.6.1", "values": {"formation energy": -1.07}, "volume_above_measured_percent": 5.0}, {"method": "PBE+D3", "program": "our DFT code", "values": {"formation energy": -1.002}, "volume_above_measured_percent": 1.6, "vCPU_hours": 0.036, "longest_run": "Our DFT code, PBE+D3 relaxation (6 atoms, 7×7×7 k-mesh, 5 steps): 7 s on 4 vCPUs (AMD EPYC)"}, {"method": "rev-vdW-DF2", "program": "VASP 6.6.1", "values": {"formation energy": -1.049}, "volume_above_measured_percent": 3.0}, {"method": "revPBE+D3", "program": "our DFT code", "values": {"formation energy": -0.964}, "volume_above_measured_percent": 0.2, "vCPU_hours": 0.038, "longest_run": "Our DFT code, revPBE+D3 relaxation (6 atoms, 7×7×7 k-mesh, 5 steps): 9 s on 4 vCPUs (AMD EPYC)"}, {"method": "rVV10", "program": "VASP 6.6.1", "values": {"formation energy": -1.013}, "volume_above_measured_percent": 8.4}, {"method": "vdW-DF-cx", "program": "VASP 6.6.1", "values": {"formation energy": -1.043}, "volume_above_measured_percent": 1.2}, {"method": "vdW-DF2", "program": "VASP 6.6.1", "values": {"formation energy": -1.063}, "volume_above_measured_percent": 15.4}, {"method": "vdW-DF3-opt2", "program": "VASP 6.6.1", "values": {"formation energy": -1.052}, "volume_above_measured_percent": 2.6}, {"method": "BEEF-vdW, with its ensemble's spread", "program": "VASP 6.6.1", "relaxed_again_from": "r²SCAN", "uncertainty_of_the_calculation": {"formation energy": 0.09}, "values": {"formation energy": -1.014}}], "meta-GGAs": [{"method": "LAK", "program": "VASP 6.6.1", "values": {"formation energy": -1.065}, "volume_above_measured_percent": 7.8, "notes_on_the_results": {"notes": ["Its formation energy is from double hcp Pr (space group P6_3/mmc, with weak antiferromagnetic 5d moments in LAK) and fcc Pt (space group Fm-3m, ferromagnetic in LAK, unlike the real metal)."]}}, {"method": "MS2", "program": "VASP 6.6.1", "values": {"formation energy": -1.035}, "volume_above_measured_percent": 0.0}, {"method": "OFR2", "program": "VASP 6.6.1", "notes": ["In our tests this functional took one or more elements, which it isn't run on, to energies that seem too low by over 0.1 eV per atom. A compound could do the same."], "values": {"formation energy": -1.072}, "volume_above_measured_percent": 1.1}, {"method": "revTPSS", "program": "VASP 6.6.1", "notes": ["In our tests this functional took one or more elements, which it isn't run on, to energies that seem too low by over 0.1 eV per atom. A compound could do the same."], "values": {"formation energy": -0.992}, "volume_above_measured_percent": 0.8}, {"method": "r²SCAN", "program": "our DFT code", "values": {"formation energy": -1.11}, "volume_above_measured_percent": 3.2}, {"method": "r²SCAN", "program": "VASP 6.6.1", "values": {"formation energy": -1.122}, "volume_above_measured_percent": 3.0}, {"method": "r²SCAN+D3", "program": "our DFT code", "values": {"formation energy": -1.107}, "volume_above_measured_percent": 1.6, "vCPU_hours": 0.044, "longest_run": "Our DFT code, r²SCAN+D3 single point (6 atoms, 4×4×4 k-mesh, spin-polarised): 5 s on 4 vCPUs (AMD EPYC)"}, {"method": "r²SCAN+D4", "program": "our DFT code", "values": {"formation energy": -1.104}, "volume_above_measured_percent": 2.3, "vCPU_hours": 0.061, "longest_run": "Our DFT code, r²SCAN+D4 single point with band energies (6 atoms, 7×7×7 k-mesh, bands at 234 k-points): 8 s on 4 vCPUs (AMD EPYC)"}, {"method": "r²SCAN+rVV10", "program": "our DFT code", "values": {"formation energy": -1.105}, "volume_above_measured_percent": 1.9}, {"method": "r²SCAN-L", "program": "VASP 6.6.1", "notes": ["In our tests this functional took one or more elements, which it isn't run on, to energies that seem too low by over 0.1 eV per atom. A compound could do the same."], "values": {"formation energy": -1.053}, "volume_above_measured_percent": 5.1}, {"method": "SCAN", "program": "VASP 6.6.1", "values": {"formation energy": -1.236}, "volume_above_measured_percent": 0.3, "notes_on_the_results": {"notes": ["Its formation energy is from double hcp Pr (space group P6_3/mmc) and fcc Pt (space group Fm-3m, ferromagnetic in SCAN, unlike the real metal)."]}}, {"method": "r²SCAN+rVV10, corrected for spin–orbit coupling", "program": "our DFT code", "structure_from": "r²SCAN+rVV10", "spin_orbit_shift_from": {"formation energy": "r²SCAN+SOC in VASP"}, "values": {"formation energy": -1.077}}, {"method": "r²SCAN, corrected for spin–orbit coupling", "program": "our DFT code", "structure_from": "r²SCAN", "spin_orbit_shift_from": {"formation energy": "r²SCAN+SOC in VASP"}, "values": {"formation energy": -1.082}}], "hybrid functionals": [{"method": "B3LYP", "program": "our DFT code", "values": {"formation energy": -1.196}, "volume_above_measured_percent": 7.9, "vCPU_hours": 0.96, "longest_run": "Our DFT code, B3LYP relaxation (6 atoms, 5×5×5 k-mesh, 5 steps): 67 s on 16 vCPUs (AMD EPYC)", "notes_on_the_results": {"notes": ["Its formation energy is from double hcp Pr (space group P6_3/mmc) and fcc Pt (space group Fm-3m, ferromagnetic in the lowest state that our search found in B3LYP, unlike the real metal)."]}}, {"method": "HSE06", "program": "our DFT code", "values": {"formation energy": -1.145}, "volume_above_measured_percent": 2.4, "vCPU_hours": 0.96, "longest_run": "Our DFT code, HSE06 relaxation (6 atoms, 5×5×5 k-mesh, 4 steps): 58 s on 16 vCPUs (Intel Xeon)", "notes_on_the_results": {"notes": ["Its formation energy is from double hcp Pr (space group P6_3/mmc) and fcc Pt (space group Fm-3m, ferromagnetic in the lowest state that our search found in HSE06, unlike the real metal; the moments lower it by about 40 meV per atom)."]}}, {"method": "HSE06+D3", "program": "our DFT code", "values": {"formation energy": -1.176}, "volume_above_measured_percent": -2.3, "vCPU_hours": 1.0, "longest_run": "Our DFT code, HSE06+D3 relaxation (6 atoms, 5×5×5 k-mesh, 5 steps): 97 s on 16 vCPUs (Intel Xeon)", "notes_on_the_results": {"notes": ["Its formation energy is from double hcp Pr (space group P6_3/mmc) and fcc Pt (space group Fm-3m, ferromagnetic in the lowest state that our search found in HSE06+D3, unlike the real metal; the moments lower it by about 40 meV per atom)."]}}, {"method": "HSEsol", "program": "our DFT code", "values": {"formation energy": -1.157}, "volume_above_measured_percent": -0.2, "vCPU_hours": 1.1, "longest_run": "Our DFT code, HSEsol relaxation (6 atoms, 5×5×5 k-mesh, 5 steps): 91 s on 16 vCPUs (Intel Xeon)", "notes_on_the_results": {"notes": ["Its formation energy is from double hcp Pr (space group P6_3/mmc) and fcc Pt (space group Fm-3m, ferromagnetic in the lowest state that our search found in HSEsol, unlike the real metal)."]}}, {"method": "PBE0", "program": "our DFT code", "values": {"formation energy": -1.169}, "volume_above_measured_percent": 2.5, "vCPU_hours": 0.89, "longest_run": "Our DFT code, PBE0 single point (6 atoms, 5×5×5 k-mesh, spin-polarised): 76 s on 16 vCPUs (AMD EPYC)", "notes_on_the_results": {"notes": ["Its formation energy is from double hcp Pr (space group P6_3/mmc; another order or stacking of that metal may lie slightly lower) and fcc Pt (space group Fm-3m, ferromagnetic in the lowest state that our search found in PBE0, unlike the real metal)."]}}, {"method": "r²SCANh", "program": "our DFT code", "values": {"formation energy": -1.17}, "volume_above_measured_percent": 2.5, "vCPU_hours": 0.89, "longest_run": "Our DFT code, r²SCANh single point (6 atoms, 5×5×5 k-mesh, spin-polarised): 64 s on 16 vCPUs (Intel Xeon)", "notes_on_the_results": {"notes": ["Its formation energy is from double hcp Pr (space group P6_3/mmc) and fcc Pt (space group Fm-3m, ferromagnetic in the lowest state that our search found in r²SCANh, unlike the real metal)."]}}, {"method": "HSE06, corrected for spin–orbit coupling", "program": "our DFT code", "structure_from": "HSE06", "spin_orbit_shift_from": {"formation energy": "r²SCAN+SOC in VASP"}, "values": {"formation energy": -1.117}, "notes_on_the_results": {"notes": ["Its formation energy is from double hcp Pr (space group P6_3/mmc) and fcc Pt (space group Fm-3m, ferromagnetic in the lowest state that our search found in HSE06, unlike the real metal; the moments lower it by about 40 meV per atom)."]}}], "the RPA": [{"method": "RPA", "program": "VASP 6.6.1", "structure_from": "r²SCAN", "uncertainty_of_the_calculation": {"formation energy": 0.14}, "notes": ["The RPA's orbitals, r²SCAN's and not PBEsol's, were chosen here partly because they matched measured energies and volumes slightly better, in tests that may have included this crystal."], "values": {"formation energy": -1.06}, "notes_on_the_results": {"notes": ["Pr to Sm are taken as trivalent, with the 4f shell frozen, and the error has a rough allowance for their atomic datasets. In our tests the RPA missed six of their compounds' measured formation enthalpies by 0.04 to 0.22 eV per atom, and r²SCAN by 0.05 to 0.14. Both can bind a compound in which Pr isn't trivalent far too weakly."]}}]}, "without_a_value": [{"methods": ["HSE06 in VASP"], "why": "Our set-up doesn't run it."}, {"methods": ["r²SCAN in ABINIT"], "why": "Our set-up doesn't run it."}, {"methods": ["AFQMC on cohesion, on r²SCAN in our DFT code"], "why": "Our set-up doesn't run it: AFQMC isn't set up for Pr, for want of an atomic dataset with which its Hartree–Fock and RPA parts are known to be sound."}, {"methods": ["diffusion Monte Carlo on cohesion, on r²SCAN in our DFT code"], "why": "Our set-up doesn't run it: This tool has no energy for a free atom of Pr."}]}